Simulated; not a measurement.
{"formula": "RbCeSn2Br8", "space_group": "P-1", "property": "refractive index and optical absorption", "method": {"name": "r²SCAN+U by independent particles, moved to HSE06's gap, without excitons, local fields, phonons or spin–orbit coupling", "program": "dft", "known_error": "We have no test on magnets, and in our tests on 54 other crystals with direct gaps over 1.2 eV, it missed the refractive index measured below the gap by 3% on average."}, "notes": ["In a magnet one shift for all transitions is crude, and those within an ion's own shell, which colour many such crystals, are missing. r²SCAN+U misplaces the f levels of Ce, so the transitions from or to them are unreliable.", "Spin–orbit coupling, which is left out, splits a partly filled f shell, and may change the gap and this spectrum markedly.", "The onsets share the error of HSE06's gap. We have no test on such magnets, and in our tests on 44 magnetic insulators of 3d metals HSE06 missed the measured gap by 0.7 eV on average.", "Coordinates of k are in the reciprocal axes of the conventional cell.", "The remaining notes are on the crystal's structure and ground state.", "In our tests on UO₂, CeO₂ and CeF₃, the gap in r²SCAN+U was about 1 to 3 eV too narrow (against the measured gaps in Chen and Kaltsoyannis, J. Phys. Chem. C 126, 11426, 2022; Lukens et al., Chemical Science, 2023; and Itoh et al., Journal of Luminescence, 2009).", "r²SCAN+U can choose the wrong magnetic order, or give one to a crystal that really has none."], "caution": "The crystal's structure or ground state is in some doubt; see the notes after the results.", "structure": {"cell": {"a": 6.696, "b": 7.282, "c": 9.646, "alpha": 85.1, "beta": 87.58, "gamma": 88.65}, "sites": [["Rb", "1a", 0, 0, 0], ["Ce", "1b", 0, 0, 0.5], ["Sn", "2i", 0.4995, 0.4883, 0.2479], ["Br", "2i", 0.2381, 0.8319, 0.2854], ["Br", "2i", 0.2471, 0.3359, 0.4672], ["Br", "2i", 0.2685, 0.8616, 0.7199], ["Br", "2i", 0.2588, 0.3836, 0.0566]], "relaxed_in": "r²SCAN+U (U = 1 eV on Ce)", "starting_structure": "a calculated one from the Alexandria database"}, "values": {"refractive_index_at_long_wavelengths": 1.84, "electronic_permittivity": 3.39, "refractive_index_at_589_nm": 1.89, "refractive_index_at_589_nm_by_polarisation": {"at 40° from a": 1.84, "at 27° from c": 1.9, "at 48° from b": 1.92}, "birefringence_at_long_wavelengths": 0.072, "birefringence_at_589_nm": 0.084, "abbe_number": 25, "onset_of_direct_absorption_at_1_per_μm_eV": 4.38, "onset_above_band_gap_eV": 0.71, "onset_of_direct_absorption_at_10_per_μm_eV": 5.19, "direct_absorption_at_589_nm_per_μm": 0, "efficiency_of_an_ideal_solar_cell_0.5_μm_thick_by_direct_absorption_percent": 0.0}, "ground_state": {"method": "r²SCAN+U", "program": "dft", "energy_above_hull_meV_per_atom": 54, "magnetic_order": "ferromagnetic", "kind_of_order_is_decided_in_this_method": false}, "notes_on_the_results": {"notes": ["Every transition is moved up by 1.75 eV, which makes the least direct gap 3.83 eV, as in HSE06. The band gap in HSE06 is 3.68 eV, and without a phonon or the flip of a spin nothing is absorbed between the two.", "The transition across r²SCAN+U's least direct gap, at the zone-boundary point k = (0.5, 0.5, 0.5), is forbidden or nearly so: its Kane energy 2|p|²/m is under 0.01 eV. The first transition at that point whose mean Kane energy is 1 eV or more lies 1.57 eV higher.", "Direct absorption that is under 1 per μm, but can still matter in a thick piece, begins at the least direct gap of 3.83 eV.", "Some polarisation reaches 1 per μm at 4.36 eV, and at 4.47 eV all of them do, a spread of 0.11 eV. The first polarisation lies at 44° from b and the last at 42° from c, 78° apart.", "Up to 11 eV, the mean ε₂, smoothed by 0.1 eV, has peaks of 0.23 at 4.6 eV and 5.3 at 7.1 eV.", "The remaining notes are on the crystal's structure and ground state.", "The magnetic order is undecided, since the lowest states are too close to rank with confidence."]}, "run_times": {"this_property": ["HSE06 single point with band energies (12 atoms, 18 k-points, bands at 6 k-points, spin-polarised): 5.0 min on 16 vCPUs (AMD EPYC).", "r²SCAN+U single point with independent-particle optics, 2 runs (12 atoms, 96 k-points, spin-polarised): 2.8 min (1 k-point for the optics, 38 empty bands) and 25 min (91 empty bands, k·p interpolation between the k-points) on 16 vCPUs (Intel Xeon).", "Together these used 8.8 vCPU-hours."]}}